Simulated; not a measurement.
{"formula": "K6InTe4Cl", "space_group": "P6_3mc", "property": "spin–orbit splittings at the band edges", "method": {"name": "r²SCAN with spin–orbit coupling", "program": "dft", "known_error": "In our tests on 11 semiconductors with no atom heavier than tellurium, r²SCAN's split-off energies were typically 5% under the measured ones (in Carrier and Wei, arXiv:cond-mat/0403409), while its gaps are usually too narrow, and its spin splittings have had only one test against measurement (Sakano et al., arXiv:1205.3005)."}, "notes": ["The bands, and so the gap, were made self-consistent with spin–orbit coupling, with no atom moved.", "Coordinates of k are in the reciprocal axes of the conventional cell.", "The remaining notes are on the crystal's structure and ground state.", "The gap in r²SCAN+rVV10 is typically 20 to 30% too narrow, by our tests.", "With spin–orbit coupling a gap in r²SCAN+rVV10 is usually too narrow, so it needn't be nearer the real one than the gap without."], "caution": "Some of these results are doubtful; see the notes after them.", "values": {"r²SCAN_gap_without_the_coupling_eV": 2.57, "r²SCAN_gap_with_the_coupling_eV": 2.39, "valence_top_at": "near k = (0.04, 0, 0)", "conduction_bottom_at": "Γ", "valence_spin_splitting_meV": 10, "valence_spin_splitting_coefficient_α_eV_Å": 0.2, "conduction_spin_splitting_meV": 0, "conduction_spin_splitting_coefficient_α_eV_Å": "under 0.05"}, "structure": {"cell": {"a": 11.31, "c": 7.908}, "sites": [["K", "6c", 0.1244, 0.8756, 0], ["K", "6c", 0.4805, 0.5195, 0.2989], ["In", "2b", "1/3", "2/3", 0.6824], ["Te", "2b", "1/3", "2/3", 0.0361], ["Te", "6c", 0.1979, 0.8021, 0.5752], ["Cl", "2a", 0, 0, 0.2571]], "relaxed_in": "r²SCAN+rVV10", "starting_structure": "a measured one from the Crystallography Open Database"}, "ground_state": {"method": "r²SCAN+rVV10", "program": "dft", "energy_above_hull_meV_per_atom": 0, "magnetic_order": "none"}, "notes_on_the_results": {"notes": ["Without the coupling, the valence edge at Γ has three levels within 220 meV. With it, the second pair of levels there lies 167 meV lower than the first, and the third 419 meV lower. The closest fit to one threefold level has a split-off energy of 295 meV. That doesn't count as a value, since without the coupling another level lies only 168 meV beyond them, and may be among those pairs.", "Without the coupling, the conduction edge isn't a threefold level that lies clear of the other bands, so it gets no split-off energy.", "Spins at the valence edge: the band's two branches lie 10 meV apart. The edge lies 0.027 Å⁻¹ from Γ, where time reversal makes them meet, and 3.2 meV higher than the band there. Near Γ they part by 2αk, with a linear coefficient α of 0.20 eV Å across [0 0 1] and next to nothing along it. The spins circle round the point at right angles to k, in Rashba's pattern. Their component along any one axis makes up at most 50% of their squared length, with each direction of k weighted by its splitting squared. Rashba's pattern makes up 100% of the spins' squared length, with the same weights.", "Spins at the conduction edge: the band's two branches lie within 1 meV of each other. Near Γ they have no splitting that is linear in k, or one with a coefficient under 0.05 eV Å. The fit gives about 0.021, which is too small to be resolved here.", "The remaining notes are on the crystal's structure and ground state.", "The ground state's band edges weren't searched for again with spin–orbit coupling, so its gap with that may be too wide."]}, "run_times": {"this_property": ["r²SCAN single point (24 atoms, 12 k-points): 19 s on 4 vCPUs (AMD EPYC).", "r²SCAN single point (24 atoms, 80 k-points): 17 s on 16 vCPUs (AMD EPYC).", "r²SCAN single point with band energies (24 atoms, 12 k-points, bands at 24 k-points): 19 s on 16 vCPUs (AMD EPYC).", "r²SCAN single point with band energies (24 atoms, 12 k-points, bands at 3 k-points): 21 s on 4 vCPUs (AMD EPYC).", "r²SCAN+SOC single point with band energies (24 atoms, 12 k-points, with a search for the band edges over many further k-points): 2.6 min on 16 vCPUs (AMD EPYC).", "Together these used 54 vCPU-minutes."]}}